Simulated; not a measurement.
{"formula": "RbBaPO4", "space_group": "Pnma", "property": "electric field gradients and quadrupole couplings", "method": {"name": "r²SCAN", "program": "dft", "known_error": "In our tests on 74 crystals, 83 quadrupole couplings of various elements lay typically 10% from the measured ones, and within 25% four times in five, though small ones can be far off."}, "notes": ["The gradients are for atoms at rest. Vzz is the tensor's principal value of largest size. A coupling is the size of eQVzz/h, for the isotope's tabulated quadrupole moment Q (Stone, IAEA, INDC(NDS)-0833, 2021). A site's number counts its element's sites in the structure's order.", "The remaining notes are on the crystal's structure and ground state.", "The gap in r²SCAN is typically 20 to 30% too narrow, by our tests."], "values": {"sites": {"Rb": {"Vzz_1e21_V_per_m2": 3.22, "asymmetry": 0.46, "Vzz_axis": "at 81° to its shortest bond (to O)", "isotope": "87Rb", "quadrupole_coupling_size_MHz": 10.4, "highest_NQR_line_MHz": 5.38}, "Ba": {"Vzz_1e21_V_per_m2": -7.41, "asymmetry": 0.53, "isotope": "137Ba", "quadrupole_coupling_size_MHz": 42.3, "highest_NQR_line_MHz": 22.1}, "P": {"Vzz_1e21_V_per_m2": 0.24, "asymmetry": 0.49}, "O1": {"Vzz_1e21_V_per_m2": 7.45, "asymmetry": 0.02, "isotope": "17O", "quadrupole_coupling_size_MHz": 4.61, "highest_NQR_line_MHz": 1.38}, "O2": {"Vzz_1e21_V_per_m2": 8.19, "asymmetry": 0.12, "isotope": "17O", "quadrupole_coupling_size_MHz": 5.07, "highest_NQR_line_MHz": 1.52}, "O3": {"Vzz_1e21_V_per_m2": 7.94, "asymmetry": 0.09, "isotope": "17O", "quadrupole_coupling_size_MHz": 4.91, "highest_NQR_line_MHz": 1.47}}}, "structure": {"cell": {"a": 7.832, "b": 5.734, "c": 10.082}, "sites": [["Rb", "4c", 0.1562, 0.25, 0.0872], ["Ba", "4c", 0.4946, 0.25, 0.8067], ["P", "4c", 0.2319, 0.25, 0.4158], ["O", "4c", 0.0342, 0.25, 0.4168], ["O", "4c", 0.2994, 0.25, 0.5606], ["O", "8d", 0.2042, 0.5285, 0.8436]], "relaxed_in": "r²SCAN", "starting_structure": "a calculated one from the Materials Project"}, "ground_state": {"method": "r²SCAN", "program": "dft", "energy_above_hull_meV_per_atom": 0, "magnetic_order": "none"}, "run_times": {"this_property": ["r²SCAN single point with electric field gradients (28 atoms, 90 k-points): 10 s on 16 vCPUs (AMD EPYC)."]}}